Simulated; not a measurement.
{"step": "Al(N(CH3)2)2* + CuCl* → Al(N(CH3)2)2Cl* + Cu*", "face": "θ-CuAl₂(101)", "about": "Part of a network of reactions for the thermal atomic layer deposition of CuAl2 on itself. The slab was cut from the crystal at rev-vdW-DF2's lattice (a = 6.044, c = 4.870 Å), and is 6.3 Å thick, with its lowest 42% of atoms held and Al and Cu outermost. In rev-vdW-DF2 its surface energy is 20% above that of the lowest face that was tried, (001), at chemical potentials midway between those of the film's equilibria with its two neighbouring solids. In rev-vdW-DF2's tests of this slab with Cl, CO and an adatom, a finer k-mesh than the energies' moved an energy of adsorption by up to 0.03 eV (2.5%), a wider cell (where the site was the same) by 0.01 eV (1.1%), and more held layers by 0.11 eV (10.4%), where the percentages are of those energies' mean size. By rev-vdW-DF2's static energies this ending would take up more Al even at the film's Al-poor limit, so a lone fragment here binds to a face that would probably be partly covered. The film is taken to be this form of the crystal, though it may grow in another, or be amorphous.", "method": "Plane-wave PAW DFT in our DFT code. rev-vdW-DF2 made the structures and vibrations, from starts that learned potentials proposed, and r²SCAN+rVV10, optB88-vdW and RPBE are single points on those structures. optB88-vdW is close kin to rev-vdW-DF2, so their agreement shows little, and RPBE has no dispersion, so it binds large fragments too weakly. A star marks what is adsorbed. Each fragment is alone in its cell on a clean face, where a film that grows is crowded and rough. Energies are electronic, with no zero-point energy unless they say so. The slab is Al48Cu24, with its lowest 30 atoms held, in a cell of 1.41 nm² by 25 Å, with a dipole correction. Its k-mesh is 2×2 shifted for structures and 3×3 shifted for energies, which are extrapolated from a Gaussian smearing of 0.2 eV. Each energy had a search for lower electronic states. rev-vdW-DF2's also tested for a magnet, and the other methods have spin only where it found one. Wavenumbers are with the slab held still, so by the reduced mass the stretch of a bond to one of its atoms is too low, by up to about half where that atom is much the lighter. Reactants and products are each at their lowest found, and apart, from runs that aren't among those timed here. For a metal complex that any cycle doses, a whole silane, H2, O2, O3 and N2O, that is only among the forms in which it lands from the gas. Atoms count as bonded within 1.22 times the sum of their covalent radii plus 0.1 Å, and hollows of different stacking aren't told apart.", "search": "The learned potential PET-MAD began 18 scans and 40 guesses with the bonds half made, and refined the lowest, which it also tried at 24 other places. Another learned potential climbed from 32 copies of the lowest tops. DFT tried 3 of the lowest paths, and a lower one may exist. Moves between sites and conformers are taken to be faster than the step. One calculator jumped between all these structures, which is the likely cause of any warning on its trajectory's energy.", "known_errors": ["Against 15 barriers of small molecules on Ru, Rh, Ir and NiAl, derived from measurements (three are those of functionals that match molecular beams, one of them RPBE), the mean absolute error was 0.41 eV (46% of the mean size) in rev-vdW-DF2, 0.50 (55%) in r²SCAN+rVV10, 0.35 (39%) in optB88-vdW and 0.16 (18%) in RPBE. On average rev-vdW-DF2 put the 7 from the gas 0.56 eV (77%) too low, the 5 splittings on the surface 0.29 eV (31%) too low and the 3 recombinations 0.28 eV (22%) too high. In rev-vdW-DF2, 29 differences between them of over 0.2 eV (0.87 on average) were 58% off, and 86% had the right sign. So rev-vdW-DF2 missed our pass mark (0.2 eV and 25%, with differences under 50% off and 85% right in sign). RPBE met it. Trends between faces are barely tested. No measured case had a halogen, a precursor or a large ligand, or was on Mo or a silicide.", "In all 26 whole reactions that were checked against tabulated enthalpies (of metal halides, carbonyls and RuO₄), all four methods put the way from the gaseous precursor to the film too far uphill, by a mean 1.6 to 1.9 eV a molecule (47% to 57% of the mean size). Their spread doesn't show this error, and how it's shared among the steps is unknown.", "A random 162 steps were searched again on PET-MAD alone, about three times as hard and from another seed. In rev-vdW-DF2 its top was over 0.1 eV lower (about 14% of a typical barrier) in 24, and that much higher in 11. Only 10 of the lower ones were converged saddles that lead to the products, and those were at most 0.5 eV lower.", "As a test of the program alone, VASP made r²SCAN+rVV10 single points on the same structures for 1099 steps of smaller fragments without spin. Its barriers differed from our DFT code's by a mean 0.004 eV (0.6% of their mean size), and by at most 0.03."], "outcome": "The top is a saddle that was converged on DFT's forces, with a negative curvature along its mode. DFT relaxations from its two sides gave the structures before and after it. Those could stop at 0.05 eV/Å, so either may be a shelf and no true minimum.", "top_above_the_reactants_eV": {"rev-vdW-DF2": 0.16, "r²SCAN+rVV10": 0.23, "optB88-vdW": 0.07, "RPBE": 0.01, "range": "0.22 eV, 187% of their mean size (0.16 eV without RPBE)"}, "reaction_energy_eV": {"rev-vdW-DF2": -0.63, "r²SCAN+rVV10": -0.64, "optB88-vdW": -0.77, "RPBE": -0.6, "range": "0.17 eV, 26% of their mean size (0.14 eV without RPBE)", "signs": "agree"}, "rates": {"about": "By transition-state theory, at kT/h over the highest in free energy of the top and the two sides, with no tunnelling, diffusion or count of equivalent paths. Where two fragments meet, a constant is per site, and is to be multiplied by both coverages. The adsorbate's atoms vibrate harmonically on a rigid slab, with imaginary modes and those under 50 cm⁻¹ raised to that, which understates the entropy of what is loosely bound.", "°C": [200, 300, 400], "forward": {"rev-vdW-DF2_zero_point_change_to_the_top_eV": -0.02, "rev-vdW-DF2_prefactor_over_the_top_at_300_°C_per_s": "5.4e+13", "log10_rate_constant_per_s": {"rev-vdW-DF2": [12.2, 12.5, 12.7], "r²SCAN+rVV10": [11.5, 11.9, 12.2], "optB88-vdW": [13.0, 13.1, 13.1], "RPBE": [13.0, 13.1, 13.1], "range": [1.5, 1.2, 0.9], "range_without_RPBE": [1.5, 1.2, 0.9]}}, "backward": {"rev-vdW-DF2_zero_point_change_to_the_top_eV": -0.06, "rev-vdW-DF2_prefactor_over_the_top_at_300_°C_per_s": "1.2e+14", "log10_rate_constant_per_s": {"rev-vdW-DF2": [6.2, 7.7, 8.7], "r²SCAN+rVV10": [5.4, 7.0, 8.1], "optB88-vdW": [5.6, 7.1, 8.1], "RPBE": [7.4, 8.5, 9.4], "range": [2.0, 1.5, 1.3], "range_without_RPBE": [0.8, 0.7, 0.6]}}}, "in_rev-vdW-DF2": {"apart": {"Al(N(CH3)2)2*": "Al to 4 Al and 1 Cu; N to 1 Al (×2)", "CuCl*": "Cu to 5 Al and 1 Cu; Cl to 1 Al", "Al(N(CH3)2)2Cl*": "Al to 2 Al and 1 Cu; N to 1 Al (×2)", "Cu*": "Cu to 5 Al and 1 Cu"}, "along_the_path": {"before": {"eV_against_the_top_on_the_structures_mesh": -0.1, "parting_Cu20–Cl21_Å": 2.31, "forming_Al1–Cl21_Å": 3.53, "bonded": "Al to 2 Al and 1 Cu; N to 1 Al; Cu to 5 Al and 1 Cu; Cl to 1 Al"}, "top": {"eV_against_the_top_on_the_structures_mesh": 0.0, "parting_Cu20–Cl21_Å": 2.33, "forming_Al1–Cl21_Å": 2.8, "bonded": "Al to 1 Al and 1 Cu; N to 1 Al; Cu to 5 Al and 1 Cu; Cl to 1 Al"}, "after": {"eV_against_the_top_on_the_structures_mesh": -0.4, "parting_Cu20–Cl21_Å": 3.52, "forming_Al1–Cl21_Å": 2.19, "bonded": "Al to 1 Al and 1 Cu; N to 1 Al; Cu to 5 Al and 1 Cu"}}, "at_the_top": {"bonds_to_the_slab_Å": {"Al1–Cu(s)": [2.31], "Al1–Al(s)": [2.87], "N6–Al(s)": [2.02], "Cu20–Al(s)": [2.44, 2.52, 2.6, 2.65, 2.8], "Cu20–Cu(s)": [2.52], "Cl21–Al(s)": [2.7]}, "own_bonds_Å": {"Al1–N6": 1.99, "C2–N6": 1.48, "N6–C7": 1.49, "Al1–N15": 1.79, "C11–N15": 1.45, "N15–C16": 1.45, "Al1–Cl21": 2.8, "Cu20–Cl21": 2.33}, "bader_charge_e": -1.0, "bader_charges_e": {"Al1": 2.09, "C2": 0.28, "N6": -1.5, "C7": 0.28, "C11": 0.36, "N15": -1.4, "C16": 0.34, "Cu20": -0.72, "Cl21": -0.72}, "work_function_eV": {"clean": 4.6, "with_it": 4.09}, "d_band_centre_of_the_bonded_atoms_when_clean_eV": -3.3, "largest_move_of_a_slab_atom_Å": 0.17, "wavenumbers_cm-1": "68i 45 53 61 74 81 94 99 105 111 128 157 170 186 194 219 228 232 248 256 263 308 339 375 446 479 641 869 968 1009 1051 1072 1075 1086 1121 1137 1153 1201 1253 1385 1391 1409 1411 1415 1418 1423 1430 1441 1445 1455 1465 2852 2863 2885 2895 2899 2899 2948 2962 2973 2978 2990 3005", "structure_Å": "Al1 0.00 0.00 1.83; C2 2.85 -0.53 2.44; H3 3.73 -1.17 2.26; H4 3.02 0.43 1.93; H5 2.78 -0.35 3.53; N6 1.61 -1.17 1.94; C7 1.39 -2.47 2.64; H8 1.36 -2.32 3.73; H9 2.22 -3.17 2.40; H10 0.44 -2.92 2.32; C11 -0.69 -0.47 4.58; H12 -0.94 0.42 5.19; H13 -1.18 -1.34 5.06; H14 0.40 -0.62 4.66; N15 -1.11 -0.32 3.20; C16 -2.53 0.00 3.10; H17 -3.15 -0.82 3.51; H18 -2.82 0.15 2.05; H19 -2.79 0.93 3.66; Cu20 0.61 4.02 0.43; Cl21 0.05 2.76 2.31; Cu(s) -0.12 0.27 -0.46; Al(s) 1.62 -1.43 -0.06; Al(s) 0.95 4.26 -1.97; Al(s) -1.08 5.70 -0.59; Al(s) 1.94 1.84 -0.71; Cu(s) 3.02 4.14 -0.28; Al(s) 1.66 6.27 0.00; Al(s) -1.40 2.33 0.07"}}, "run_times": ["a search for a fragment's poses with the learned potential PET-MAD (91 atoms): 1,201 s on 16 vCPUs (Intel Xeon).", "a search for a step's saddles with the learned potential PET-MAD (93 atoms): 1,852 s on 16 vCPUs (Intel Xeon).", "rev-vdW-DF2 search for a saddle and its ends in our DFT code, with the learned potential PET-MAD choosing the steps (93 atoms): 1,119 s on 16 vCPUs (AMD EPYC).", "rev-vdW-DF2 relaxation of a slab in our DFT code (72 atoms): 53 s on 16 vCPUs (Intel Xeon).", "rev-vdW-DF2 single point on a slab in our DFT code, with a search for lower electronic states, 3 runs (72 to 93 atoms): 18 to 295 s each on 16 vCPUs (AMD EPYC, Intel Xeon).", "r²SCAN+rVV10 single point on a slab in our DFT code, with a search for lower electronic states, 2 runs (72 to 93 atoms): 232 to 322 s each on 16 vCPUs (Intel Xeon).", "optB88-vdW single point on a slab in our DFT code, with a search for lower electronic states, 2 runs (72 to 93 atoms): 32 to 62 s each on 16 vCPUs (Intel Xeon).", "RPBE single point on a slab in our DFT code, with a search for lower electronic states, 2 runs (72 to 93 atoms): 27 to 86 s each on 16 vCPUs (AMD EPYC, Intel Xeon).", "searches for saddles and their ends with a learned potential, and not DFT (93 atoms): 48 s on one shared H100.", "rev-vdW-DF2 force constants of an adsorbate by finite differences in our DFT code, 4 runs (93 atoms): 507 to 1,426 s each on 16 vCPUs (AMD EPYC, Intel Xeon)."]}